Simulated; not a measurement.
{"step": "HCN* → CN* + H*", "face": "RuAl(100)", "about": "Part of a network of reactions for the thermal atomic layer deposition of RuAl on itself. The slab was cut from the crystal at rev-vdW-DF2's lattice (a = 2.993 Å), and is 8.8 Å thick, with its lowest 57% of atoms held and Al outermost. In rev-vdW-DF2 it had the lowest surface energy of 8 endings of 5 low-index faces that aren't polar, each in its smallest cell, at chemical potentials midway between those of the film's equilibria with its two neighbouring solids. In rev-vdW-DF2's tests of this slab with Cl, CO and an adatom, a finer k-mesh than the energies' moved an energy of adsorption by up to 0.02 eV (0.9%), a wider cell (where the site was the same) by 0.02 eV (0.9%), and more held layers by 0.02 eV (1.2%), where the percentages are of those energies' mean size.", "method": "Plane-wave PAW DFT in our DFT code. rev-vdW-DF2 made the structures and vibrations, from starts that learned potentials proposed, and r²SCAN+rVV10, optB88-vdW and RPBE are single points on those structures. optB88-vdW is close kin to rev-vdW-DF2, so their agreement shows little, and RPBE has no dispersion, so it binds large fragments too weakly. A star marks what is adsorbed. Each fragment is alone in its cell on a clean face, where a film that grows is crowded and rough. Energies are electronic, with no zero-point energy unless they say so. The slab is Al48Ru36, with its lowest 48 atoms held, in a cell of 1.07 nm² by 25 Å, with a dipole correction. Its k-mesh is 2×2 shifted for structures and 3×3 for energies, which are extrapolated from a Gaussian smearing of 0.2 eV. Each energy had a search for lower electronic states. rev-vdW-DF2's also tested for a magnet, and the other methods have spin only where it found one. Wavenumbers are with the slab held still, so by the reduced mass the stretch of a bond to one of its atoms is too low, by up to about half where that atom is much the lighter. Reactants and products are each at their lowest found, and apart, from runs that aren't among those timed here. Free molecules and solids were relaxed in rev-vdW-DF2 too, in cells and meshes of their own, and each method has one cutoff for them and the slab. Atoms count as bonded within 1.22 times the sum of their covalent radii plus 0.1 Å, and hollows of different stacking aren't told apart.", "search": "The learned potential PET-MAD began 18 scans and 40 guesses with the bonds half made, and refined the lowest, which it also tried at 24 other places. Another learned potential climbed from 32 copies of the lowest tops. DFT tried 4 of the lowest paths, and a lower one may exist. Moves between sites and conformers are taken to be faster than the step. One calculator jumped between all these structures, which is the likely cause of any warning on its trajectory's energy.", "known_errors": ["Against 15 barriers of small molecules on Ru, Rh, Ir and NiAl, derived from measurements (three are those of functionals that match molecular beams, one of them RPBE), the mean absolute error was 0.41 eV (46% of the mean size) in rev-vdW-DF2, 0.50 (55%) in r²SCAN+rVV10, 0.35 (39%) in optB88-vdW and 0.16 (18%) in RPBE. On average rev-vdW-DF2 put the 7 from the gas 0.56 eV (77%) too low, the 5 splittings on the surface 0.29 eV (31%) too low and the 3 recombinations 0.28 eV (22%) too high. In rev-vdW-DF2, 29 differences between them of over 0.2 eV (0.87 on average) were 58% off, and 86% had the right sign. So rev-vdW-DF2 missed our pass mark (0.2 eV and 25%, with differences under 50% off and 85% right in sign). RPBE met it. Trends between faces are barely tested. No measured case had a halogen, a precursor or a large ligand, or was on Mo or a silicide.", "A random 162 steps were searched again on PET-MAD alone, about three times as hard and from another seed. In rev-vdW-DF2 its top was over 0.1 eV lower (about 14% of a typical barrier) in 24, and that much higher in 11. Only 10 of the lower ones were converged saddles that lead to the products, and those were at most 0.5 eV lower.", "As a test of the program alone, VASP made r²SCAN+rVV10 single points on the same structures for 1099 steps of smaller fragments without spin. Its barriers differed from our DFT code's by a mean 0.004 eV (0.6% of their mean size), and by at most 0.03."], "outcome": "The top is a saddle that was converged on DFT's forces, with a negative curvature along its mode. DFT relaxations from its two sides gave the structures before and after it. Those could stop at 0.05 eV/Å, so either may be a shelf and no true minimum.", "top_above_the_reactants_eV": {"rev-vdW-DF2": 1.05, "r²SCAN+rVV10": 1.22, "optB88-vdW": 0.98, "RPBE": 0.95, "range": "0.27 eV, 26% of their mean size (0.24 eV without RPBE)"}, "top_above_the_free_molecule_eV": {"rev-vdW-DF2": -0.49, "r²SCAN+rVV10": -0.42, "optB88-vdW": -0.52, "RPBE": 0.15, "range": "0.67 eV, 170% of their mean size (0.10 eV without RPBE)", "signs": "differ, but only by RPBE's"}, "reaction_energy_eV": {"rev-vdW-DF2": 0.18, "r²SCAN+rVV10": 0.41, "optB88-vdW": -0.02, "RPBE": -0.35, "range": "0.76 eV, 317% of their mean size (0.43 eV without RPBE)", "signs": "differ, but only by RPBE's"}, "rates": {"about": "By transition-state theory, at kT/h over the highest in free energy of the top and the two sides, with no tunnelling, diffusion or count of equivalent paths. Where two fragments meet, a constant is per site, and is to be multiplied by both coverages. The adsorbate's atoms vibrate harmonically on a rigid slab, with imaginary modes and those under 50 cm⁻¹ raised to that, which understates the entropy of what is loosely bound.", "°C": [200, 300, 400], "forward": {"rev-vdW-DF2_zero_point_change_to_the_top_eV": -0.16, "rev-vdW-DF2_prefactor_over_the_top_at_300_°C_per_s": "2.9e+13", "log10_rate_constant_per_s": {"rev-vdW-DF2": [3.9, 5.6, 6.9], "r²SCAN+rVV10": [2.0, 4.1, 5.6], "optB88-vdW": [4.6, 6.2, 7.4], "RPBE": [4.9, 6.5, 7.7], "range": [2.9, 2.4, 2.1], "range_without_RPBE": [2.6, 2.1, 1.8]}}, "backward": {"rev-vdW-DF2_zero_point_change_to_the_top_eV": -0.03, "rev-vdW-DF2_prefactor_over_the_top_at_300_°C_per_s": "3.2e+11", "log10_rate_constant_per_s": {"rev-vdW-DF2": [2.6, 4.1, 5.2], "r²SCAN+rVV10": [3.2, 4.6, 5.6], "optB88-vdW": [1.2, 3.0, 4.2], "RPBE": [-2.0, 0.4, 2.0], "range": [5.2, 4.2, 3.6], "range_without_RPBE": [2.0, 1.6, 1.4]}}, "from_the_gas": {"about": "Of an ideal gas that is trapped at every collision, and then either leaves or takes this step, on 15 sites a nm².", "collisions_per_site_and_s_at_10_Pa": [16000.0, 14000.0, 13000.0], "log10_chance_per_collision": {"rev-vdW-DF2": [0.0, 0.0, -0.1], "r²SCAN+rVV10": [0.0, -0.1, -0.2], "optB88-vdW": [0.0, 0.0, 0.0], "RPBE": [-4.3, -4.2, -4.0], "range": [4.3, 4.2, 4.0], "range_without_RPBE": [0.0, 0.1, 0.2]}}}, "in_rev-vdW-DF2": {"apart": {"HCN*": "C to 2 Al and 1 Ru; H to 1 Al; N to 2 Al and 1 Ru", "CN*": "C to 1 Al", "H*": "H to 1 Al"}, "along_the_path": {"before": {"eV_against_the_top_on_the_structures_mesh": -1.07, "parting_C1–H2_Å": 1.14, "bonded": "C to 2 Al and 1 Ru; H to 1 Al; N to 2 Al and 1 Ru"}, "top": {"eV_against_the_top_on_the_structures_mesh": 0.0, "parting_C1–H2_Å": 2.52, "bonded": "C to 3 Al and 1 Ru; H to 1 Al; N to 2 Al"}, "after": {"eV_against_the_top_on_the_structures_mesh": -0.47, "parting_C1–H2_Å": 2.77, "bonded": "C to 3 Al and 1 Ru; H to 1 Al; N to 1 Al"}}, "at_the_top": {"bonds_to_the_slab_Å": {"C1–Al(s)": [1.99, 2.28, 2.5], "C1–Ru(s)": [2.18], "H2–Al(s)": [1.62], "N3–Al(s)": [2.04, 2.08]}, "own_bonds_Å": {"C1–N3": 1.27}, "bader_charge_e": -2.46, "bader_charges_e": {"C1": -0.18, "H2": -0.71, "N3": -1.57}, "work_function_eV": {"clean": 3.36, "with_it": 4.0}, "d_band_centre_of_the_bonded_atoms_when_clean_eV": -1.24, "largest_move_of_a_slab_atom_Å": 0.28, "wavenumbers_cm-1": "99 234 293 332 371 487 526 1393 1702", "structure_Å": "C1 0.00 0.00 0.93; H2 2.20 0.78 1.88; N3 -0.78 0.90 1.38; Ru(s) 0.12 0.43 -1.21; Al(s) 2.26 0.83 0.26; Al(s) -2.11 0.06 0.07; Al(s) 0.54 -1.72 0.09; Al(s) -0.42 2.52 0.13"}}, "notes": ["No barrier was sought between the gas and its adsorbed state."], "doubts": ["Some of these results are doubtful; see the notes after them."], "notes_on_the_results": {"doubts": ["On a rigid slab the saddle has no imaginary mode, so its lowest one is left out of the rates."]}, "run_times": ["a search for a fragment's poses with the learned potential PET-MAD (87 atoms): 186 s on 16 vCPUs (AMD EPYC).", "a search for a step's saddles with the learned potential PET-MAD (87 atoms): 1,197 s on 16 vCPUs (AMD EPYC).", "rev-vdW-DF2 search for a saddle and its ends in our DFT code, with the learned potential PET-MAD choosing the steps, 2 runs (87 atoms): 639 to 1,151 s each on 16 vCPUs (AMD EPYC).", "rev-vdW-DF2 relaxation of a slab in our DFT code (84 atoms): 28 s on 16 vCPUs (AMD EPYC).", "rev-vdW-DF2 single point on a slab in our DFT code, with a search for lower electronic states, 3 runs (84 to 87 atoms): 19 to 339 s each on 16 vCPUs (AMD EPYC).", "r²SCAN+rVV10 single point on a slab in our DFT code, with a search for lower electronic states, 2 runs (84 to 87 atoms): 89 to 145 s each on 16 vCPUs (AMD EPYC).", "optB88-vdW single point on a slab in our DFT code, with a search for lower electronic states, 2 runs (84 to 87 atoms): 42 to 59 s each on 16 vCPUs (AMD EPYC).", "RPBE single point on a slab in our DFT code, with a search for lower electronic states, 2 runs (84 to 87 atoms): 21 to 53 s each on 16 vCPUs (AMD EPYC).", "searches for saddles and their ends with a learned potential, and not DFT (87 atoms): 18 s on one shared H100.", "rev-vdW-DF2 force constants of an adsorbate by finite differences in our DFT code (87 atoms): 265 s on 16 vCPUs (Intel Xeon)."]}